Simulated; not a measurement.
{"formula": "Cu4Au3Ga4", "space_group": "P1", "property": "optical response and colour of a metal", "method": {"name": "r²SCAN", "program": "dft", "known_error": "In our tests on 21 metals, its reflectance near 633 nm missed the measured one by 4 percentage points in the median, but by 19 to 28 in copper, TiN and AuAl₂, and in an earlier test by 38 in VN."}, "notes": ["The spectrum is that of independent particles, without local fields or spin–orbit coupling. The free electrons' damping isn't calculated, but taken as 0.1 eV. The transitions between bands are smeared by 0.1 eV, and their lifetimes, which would smooth peaks and dips, are left out.", "A reflectance is a flat surface's at normal incidence, and the colour is that of its mirror reflection in daylight. They and ε are means over polarisations. The film is free-standing and has that mean ε, and the sunlight is AM1.5G. The sphere is far smaller than the wavelength, and a value for a range is a mean over photon energy.", "r²SCAN puts the filled d bands of Cu and Au too high, so any transitions from them begin too low, in a true metal by some tenths of an eV.", "The lowest plasmon is taken as the first energy at which ε₁ rises through zero with an ε₂ under 2, or under 5 if that zero is sharp. The strongest peak of energy loss can lie far higher. Over 8 eV ε₁ often grazes zero, so the plasmon can be many eV wide, and another zero could have counted. Its energy hasn't been tested against measurement.", "The remaining notes are on the crystal's structure and ground state.", "The crystal's structure is within 0.1 Å of space group Imm2."], "values": {"unscreened_plasma_energy_of_free_electrons_eV": 6.04, "least_unscreened_plasma_energy_over_polarisations_eV": 5.23, "polarisation_of_plasmon_and_onset": "in the direction in which the crystal conducts best", "lowest_plasmon_eV": 13.46, "interband_onset_eV": null, "reflectance_percent": {"450 nm": 60, "550 nm": 75, "633 nm": 82, "650 nm": 83}, "permittivity_at_633_nm": {"ε1": -22, "ε2": 12}, "interband_ε2": {"0.5 eV": 145, "0.75 eV": 114, "1 eV": 71, "1.25 eV": 46, "1.5 eV": 25, "2 eV": 11, "3 eV": 11, "5 eV": 5.6}, "plasmonic_quality_−ε1/ε2_at_633_nm": 1.8, "colour_CIELAB": {"L*": 89, "a*": 2, "b*": 12, "C*": 12}, "sunlight_absorbed_by_an_opaque_piece_percent": 22, "daylight_through_a_10_nm_film_percent": 30, "width_of_hyperbolic_range_eV": 0.0, "absorption_of_a_small_sphere_in_water_um2_per_um3": {"400 to 700 nm": 17, "700 to 1350 nm": 1.7}, "mean_interband_ε2_from_800_to_2500_nm": 77}, "structure": {"cell": {"a": 3.007, "b": 4.283, "c": 13.071, "alpha": 99.57, "beta": 96.4, "gamma": 89.95}, "sites": [["Cu", "1a", 0, 0, 0], ["Cu", "1a", 0.1227, 0.6214, 0.245], ["Cu", "1a", 0.3561, 0.3588, 0.7185], ["Cu", "1a", 0.7079, 0.7087, 0.4187], ["Au", "1a", 0.1829, 0.1831, 0.3677], ["Au", "1a", 0.537, 0.5354, 0.0701], ["Au", "1a", 0.8176, 0.822, 0.6452], ["Ga", "1a", 0.4124, 0.9139, 0.8286], ["Ga", "1a", 0.5966, 0.0966, 0.1923], ["Ga", "1a", 0.7659, 0.2671, 0.5367], ["Ga", "1a", 0.9438, 0.4443, 0.8889]], "relaxed_in": "r²SCAN", "starting_structure": "a calculated one from the Alexandria database"}, "ground_state": {"method": "r²SCAN", "program": "dft", "energy_above_hull_meV_per_atom": 110, "magnetic_order": "none"}, "notes_on_the_results": {"notes": ["The free electrons' plasma energy is 6.04 eV (6.7 along b, 6.1 along a and 5.2 perpendicular to the ab plane). The plasmon is given for light polarised in the direction in which the crystal conducts best. With the transitions between bands, the lowest plasmon lies at 13.46 eV, where that polarisation's ε₁ rises through zero and ε₂, with the free electrons' part, is 1.4.", "For light polarised in the direction in which the crystal conducts best, the ε₂ of the transitions between bands is already over 1 at 0.3 eV, the lowest energy that is looked at, so no onset is given. A clear window, in which it stays under 1 just above the plasmon, is looked for only where the plasmon lies under 5 eV.", "At 633 nm, depending on the polarisation, the reflectance runs from 81 to 84%, a contrast of 3 points.", "The absorption of a small sphere of it in water has no strong, clear peak between 0.5 and 5 eV, but rises to 95 μm² per μm³ by 5 eV. The sphere's plasmon needs ε₁ near −3.5 and a small ε₂."]}, "run_times": {"this_property": ["r²SCAN single point with independent-particle optics (11 atoms, 378 k-points, 189-point k-mesh for the optics, 146 bands, k·p interpolation between the k-points): 3.0 min on 16 vCPUs (Intel Xeon)."]}}